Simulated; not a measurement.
{"molecule": "TaF5(py)", "what": "The cross section and rate for the ionisation of pentafluoro(pyridine)tantalum by electrons, with its polarisability, in the gas", "formula": "C5H5F5NTa", "ligands": {"py": "pyridine"}, "about": "Each species is calculated as one molecule in vacuum, in its lowest form found. Molecules are chosen to fill series, and some have never been made.", "series": ["The ions of TaF5L (L neutral), in the gas"], "method": {"structure": "The lowest form found of the neutral, a singlet, from starts that the learned potential OrbMol-v2 proposed. It was relaxed in ωB97X-D3(BJ), in PySCF.", "cross_section": "The binary-encounter-Bethe (BEB) model of Kim and Rudd (Phys. Rev. A 50, 3954), a formula with no fitted constant, on the binding and kinetic energies of Hartree–Fock orbitals from PySCF 2.15.1. Those are in def2-TZVP. The level with the largest share (100%) of the orbital that ωB97X-D3(BJ)'s ion lacks is moved to ωB97M-V's vertical ionisation energy, as is any that lies above that, and the others keep Hartree–Fock's energies, which are often too deep. The rates depend strongly on those levels, so they're rougher than the peak. It's the total over all the ions that a collision gives, but leaves out excitation followed by autoionisation. Orbitals of like energies are listed together. Atoms beyond Ne have that basis uncontracted, and SBKJC core potentials, after Huo and Kim (Chem. Phys. Lett. 319, 576). Ionisation from those cores is left out.", "on_G₀W₀'s_levels": "The same sum, on ωB97X-D3(BJ)'s orbitals in that basis, with their binding energies from PySCF's G₀W₀ (density-fitted, by analytic continuation), and with no level moved. Each estimates a band of the photoelectron spectrum, without spin–orbit coupling, though beyond about 20 eV a real band often breaks up into satellites. Levels that DFT puts deeper than 40 eV only keep DFT's energies, and are marked so. A level's make-up is Löwdin's, in the free atoms' orbitals.", "dipole_and_polarisability": "ωB97M-V without its VV10 term, in PySCF, with all electrons in x2c-TZVPPall and diffuse functions. The polarisability is the electronic part alone, from the dipole in small static fields."}, "checks_against_measurements": ["On 1 measured peak cross section of a transition metal's compound, BEB on Hartree–Fock's levels is off by 0.30 Å² (2.0%), but that is too few to judge. BEB on G₀W₀'s levels is off by 9.7%.", "The rates, and the cross sections away from the peak, aren't checked.", "On 23 measured first photoelectron bands of transition metals' compounds (mostly closed shells), G₀W₀ is off by a mean of 0.25 eV (2.6%) and at most 0.7 eV, which passes the limit of 5% that was set beforehand. Their deeper levels aren't checked.", "On 16 measured polarisabilities (of hydrides, halides, three metallocenes and OsO4), ωB97M-V is off by a mean of 0.31 Å³ (3.6%), which passes the limit of 6% that was set beforehand, as do its trends. It had no case like this one, so this counts as unchecked."], "vertical_ionisation_energy_eV": {"ωB97M-V": 10.71, "PBE0-D3(BJ)": 10.69, "r²SCAN-D4": 10.61, "B2GP-PLYP-D3(BJ)": 10.81}, "Hartree–Fock_orbitals_[binding_eV,kinetic_eV,electrons]": [[10.7, 29.1, 2, "moved to the ionisation energy"], [12.0, 33.1, 2], [14.1, 49.3, 2], [15.4, 39.3, 2], [16.2, 42.5, 2], [16.4, 89.0, 2], [16.7, 60.6, 2], [16.9, 84.0, 8], [17.2, 78.1, 2], [17.4, 70.1, 2], [17.6, 80.0, 2], [17.8, 54.2, 2], [17.9, 64.5, 2], [18.7, 52.7, 2], [18.8, 69.5, 6], [19.2, 60.1, 2], [19.5, 43.3, 2], [19.6, 77.2, 4], [21.2, 30.4, 2], [24.8, 42.5, 4], [29.6, 44.2, 2], [31.0, 44.3, 2], [36.1, 49.9, 2], [41.3, 107.6, 4], [42.4, 104.5, 6], [53.8, 47.9, 6], [92.5, 36.3, 2], [307.7, 435.9, 10], [425.7, 601.9, 2], [715.0, 1013.4, 10]], "BEB_cross_section_Å²": {"12 eV": 0.153, "15 eV": 0.8, "20 eV": 2.98, "30 eV": 8.66, "50 eV": 14.7, "70 eV": 17.1, "100 eV": 17.9, "200 eV": 15.8, "500 eV": 10.1, "1000 eV": 6.38}, "its_peak": {"eV": 102, "Å²": 17.9}, "BEB_rate_coefficient_for_Maxwellian_electrons_m³_per_s": {"kT = 2 eV": {"value": 1.3e-16, "with_the_methods'_highest_and_lowest_ionisation_energies": [1.2e-16, 1.3e-16]}, "kT = 3 eV": {"value": 1.4e-15, "with_the_methods'_highest_and_lowest_ionisation_energies": [1.3e-15, 1.4e-15]}, "kT = 5 eV": {"value": 1.2e-14, "with_the_methods'_highest_and_lowest_ionisation_energies": [1.2e-14, 1.2e-14]}, "kT = 10 eV": {"value": 8.3e-14, "with_the_methods'_highest_and_lowest_ionisation_energies": [8.3e-14, 8.4e-14]}}, "on_G₀W₀'s_levels": {"G₀W₀_levels_[binding_eV,kinetic_eV,electrons,make-up]": [[10.8, 31.6, 2, "97% C 2p"], [11.7, 37.1, 2, "66% C 2p, 28% N 2p"], [12.5, 54.7, 2, "39% N 2p, 28% C 2p"], [13.8, 91.6, 2, "100% F 2p"], [14.1, 62.6, 2, "45% F 2p, 34% C 2p"], [14.4, 86.2, 8, "97% F 2p"], [14.5, 70.3, 4, "66% F 2p, 21% C 2p"], [14.9, 82.5, 4, "94% F 2p"], [15.2, 52.4, 2, "40% F 2p, 35% C 2p"], [15.8, 62.0, 4, "53% F 2p, 25% C 2p"], [16.2, 52.7, 4, "43% F 2p, 28% C 2p"], [16.3, 62.9, 2, "64% F 2p"], [16.6, 68.7, 4, "64% F 2p"], [17.0, 78.5, 2, "81% F 2p"], [17.3, 37.6, 2, "37% C 2p, 36% H 1s"], [17.5, 42.7, 2, "74% C 2p"], [19.1, 29.0, 2, "49% C 2p, 23% H 1s"], [21.8, 43.2, 4, "42% C 2p, 29% C 2s"], [25.5, 45.1, 2, "59% C 2s"], [26.4, 45.4, 2, "55% C 2s, 26% C 2p"], [30.6, 50.5, 2, "39% N 2s, 33% C 2s"], [35.3, 109.8, 4, "95% F 2s"], [36.2, 105.6, 6, "86% F 2s"], [48.1, 46.9, 6, "94% Ta 5p", "DFT's"], [82.4, 36.6, 2, "98% Ta 5s", "DFT's"], [281.5, 435.4, 10, "99% C 1s", "DFT's"], [394.3, 601.3, 2, "100% N 1s", "DFT's"], [673.3, 1012.9, 10, "100% F 1s", "DFT's"]], "BEB_cross_section_Å²": {"12 eV": 0.154, "15 eV": 1.06, "20 eV": 4.86, "30 eV": 11.7, "50 eV": 18.5, "70 eV": 21.0, "100 eV": 21.6, "200 eV": 18.8, "500 eV": 11.9, "1000 eV": 7.41}, "its_peak": {"eV": 96, "Å²": 21.6}, "BEB_rate_coefficient_for_Maxwellian_electrons_m³_per_s": {"kT = 2 eV": 1.8e-16, "kT = 3 eV": 2e-15, "kT = 5 eV": 1.7e-14, "kT = 10 eV": 1.1e-13}, "agreement": "Its first level, at 10.81 eV, is 1% above ωB97M-V's vertical ionisation energy. Its peak is 21% above that on Hartree–Fock's levels, and its rate at kT = 3 eV is 46% above theirs."}, "in_ωB97M-V": {"dipole_moment_D": 7.42, "mean_polarisability_Å³": 15.3}, "atoms_in_ωB97X-D3(BJ)_Å": "Ta 0.000 0.000 0.000; F 1.604 0.505 0.866; F -1.808 -0.358 -0.423; F 0.101 -1.659 0.901; F -0.308 1.809 -0.456; F 0.749 -0.544 -1.617; C -0.346 0.336 3.150; C -0.876 0.721 4.375; C -2.046 1.479 4.390; C -2.645 1.824 3.178; C -2.052 1.399 1.996; N -0.927 0.671 1.990; H 0.568 -0.257 3.076; H -0.373 0.429 5.299; H -2.489 1.798 5.338; H -3.562 2.415 3.142; H -2.475 1.638 1.019", "run_times": ["ωB97X-D3(BJ) relaxations of a neutral species, with its vibrations, and its single points in four functionals and with spin–orbit coupling, and its ions at that structure, its Hartree–Fock orbitals and its dipole in small fields, in PySCF (17 atoms): 1,353 s on 16 vCPUs (AMD EPYC).", "ωB97X-D3(BJ) single points of a neutral and its cation, with the neutral's Hartree–Fock orbitals and G0W0 levels, in PySCF (17 atoms): 280 s on 16 vCPUs (Intel Xeon)."]}